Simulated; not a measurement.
{"formula": "Ca2CuAl4Ge2", "space_group": "I4/mmm", "property": "plasma frequency and Fermi velocity", "method": {"name": "r²SCAN", "program": "The DFT code and BoltzTraP2 26.3.1", "known_error": "In our tests on 28 metals, its plasma frequencies missed the measured ones by 13% in the median and were mostly too high, most of all in the magnets Fe and FeSn, at 1.7 and 2.6 times the measured."}, "notes": ["BoltzTraP2 interpolated the bands from 741 irreducible k-points. The sums over the Fermi surface are at 300 K, without spin–orbit coupling. The plasma frequency is Drude's, unscreened. All electrons are taken to have one mean free path λ, which isn't calculated. Correlations that make electrons heavier are left out."], "values": {"plasma_frequency_eV": 3.85, "rms_fermi_velocity_1e5_m_per_s": 6.03, "resistivity_times_mean_free_path_1e-16_ohm_m2": 21.7, "lowest_plasma_frequency_eV": 2.65, "highest_plasma_frequency_eV": 4.33, "resistivity_times_mean_free_path_along_best_axis_1e-16_ohm_m2": 18.2, "resistivity_times_mean_free_path_along_worst_axis_1e-16_ohm_m2": 35.4}, "structure": {"cell": {"a": 4.214, "c": 19.692}, "sites": [["Ca", "4e", 0, 0, 0.1878], ["Cu", "2a", 0, 0, 0], ["Al", "8g", 0, 0.5, 0.0678], ["Ge", "4e", 0, 0, 0.3466]], "relaxed_in": "r²SCAN", "starting_structure": "a calculated one, made by putting other elements into a structure from the Materials Project or the Crystallography Open Database and relaxing it with the learned potential PET-OMat"}, "ground_state": {"method": "r²SCAN", "program": "dft", "energy_above_hull_meV_per_atom": 29, "magnetic_order": "none"}, "notes_on_the_results": {"notes": ["The plasma frequency is 4.33 eV in the ab plane and 2.65 along c, with a root mean square of 3.85. On their own k-mesh, these sums have 0.30 states per eV and atom at the Fermi level.", "The resistivity times λ is 18.2 × 10⁻¹⁶ Ω m² in the ab plane and 35.4 along c, with a harmonic mean of 21.7."]}, "run_times": {"this_property": ["r²SCAN single point with band energies, 2 runs (9 atoms, 256 k-points): 14 s (bands at 60 k-points) and 18 s (bands at 119 k-points) on 4 vCPUs (AMD EPYC).", "r²SCAN single point with band energies, 5 runs (9 atoms, 256 k-points): from 13 s (bands at 320 k-points) to 17 s (bands at 741 k-points) on 16 vCPUs (AMD EPYC), summing to 72 s.", "BoltzTraP2, band interpolation and Boltzmann transport, 4 runs (9 atoms, 5 bands): from 5 s (60 irreducible k-points) to 13 s (741 irreducible k-points) on 4 vCPUs (Intel Xeon), summing to 32 s.", "Together these used 23 vCPU-minutes."]}}